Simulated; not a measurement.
{"formula": "Mg3Sb2", "space_group": "P-3m1", "property": "the gap in a hybrid whose exact exchange follows the crystal's screening at every distance", "method": {"name": "a range-separated dielectric-dependent hybrid, starting from the crystal as relaxed in r²SCAN+rVV10", "program": "dft", "run_in": "DD-RSH-CAM", "by_quantity": ["band gap: DD-RSH-CAM; without spin–orbit coupling, which may invert its bands"], "in_general": "DD-RSH-CAM (Chen et al., 2018, Phys. Rev. Materials 2, 073803) has full exact exchange at short range, and at long range a share 1/ε∞, by r²SCAN. Elements beyond Ni bring spin–orbit coupling, except beside some lanthanides. Zero-point motion is omitted. On 37 semiconductors without O or Cu, at measured cells, its mean error was 0.16 eV, and plain HSE06's 0.22. Many oxides' gaps are 0.5 to 1 eV too wide. The DFT code gives the permittivity, the screening and the levels. Our own scripts fit the range, and find the band edges, taking levels between the k-mesh's points from a like hybrid of shorter range."}, "caution": "Some of these results are doubtful; see the notes after them.", "structure": {"cell": {"a": 4.554, "c": 7.216}, "sites": [["Mg", "1a", 0, 0, 0], ["Mg", "2d", "1/3", "2/3", 0.3666], ["Sb", "2d", "1/3", "2/3", 0.7721]], "relaxed_in": "r²SCAN+rVV10", "starting_structure": "a measured one from the Crystallography Open Database"}, "values": {"band_gap_by_DD-RSH-CAM_in_eV": null, "excess_of_the_least_direct_gap_over_the_band_gap_by_DD-RSH-CAM_in_eV": null, "electronic_permittivity_by_r²SCAN": 11.25, "inverse_range_of_the_screening_in_Å⁻¹": 1.12}, "notes_on_the_results": {"notes": ["The DFT code calculated the crystal as relaxed in r²SCAN+rVV10, with no atom moved, and made its orbitals self-consistent in the dielectric-dependent hybrid DD-RSH-CAM. Here its share of exact exchange falls from 100% at short range to 8.9% at long range, and the rest is PBE's. The share is half way down when two electrons are 0.43 Å apart.", "The share at long range is the inverse of the electronic permittivity, which by perturbation theory in r²SCAN is 11.3, the mean of the principal values 10.8, 10.8 and 12.2.", "The inverse range, μ = 1.12 Å⁻¹, is fitted to the screening, as calculated at 536 wavevectors in the random-phase approximation on r²SCAN's bands.", "Band gap in DD-RSH-CAM, without spin–orbit coupling: 0.62 eV, indirect, from Γ to a point near k = (0.44, 0, 0.33). The least direct gap is 1.83 eV, at Γ. Here k is in the reciprocal axes of the conventional cell.", "The gap with the coupling isn't given. With the coupling, r²SCAN's gap is 0.47 eV, but it may be one between inverted bands, which this hybrid would misjudge. In an ordinary gap the coupling makes about the same change in r²SCAN and in the hybrid, and that couldn't be shown here."], "on_the_method": {"caveats": ["The gap with the coupling isn't given. With the coupling, r²SCAN's gap is 0.47 eV, but it may be one between inverted bands, which this hybrid would misjudge."]}}, "run_times": {"this_calculation": ["r²SCAN DFPT permittivity and Born charges with their ground state (5 atoms, 144 k-points, 600-point k-mesh for the field's response in a reduced basis): 2.4 min on 4 vCPUs (AMD EPYC).", "RPA@r²SCAN dielectric matrix at one q-point with its ground state (5 atoms, 9 k-points, 1,163 empty bands, 150 eV screening cutoff): 11 s on 16 vCPUs (AMD EPYC).", "DD-RSH-CAM single point (5 atoms, 144 k-points): 12 s on 16 vCPUs (AMD EPYC).", "DD-RSH-CAM's screened stand-in single point with band energies (5 atoms, 144 k-points, bands at 2 k-points): 17 s on 16 vCPUs (AMD EPYC).", "r²SCAN+SOC single point with band energies (5 atoms, 144 k-points, with a search for the band edges over many further k-points): 23 s on 16 vCPUs (AMD EPYC).", "Together these used 26 vCPU-minutes."]}}